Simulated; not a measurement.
{"formula": "NiPd3As2", "space_group": "Ibam", "property": "orbital make-up of the electronic states", "method": {"name": "r²SCAN, with Löwdin's projections of the states", "program": "our DFT code", "known_error": "In our tests on 61 crystals, our DFT code and VASP agreed within 0.05 eV on a centre and 1 point on a share nine times in ten, but another choice of orbitals often changes a share by 10 to 60% of itself, and typically moves a centre by 0.1 eV, or by 0.3 for an early metal's d and 0.7 for a metal's p."}, "notes": ["Our DFT code projects the states on free atoms' orbitals, made orthogonal by Löwdin's method, and our own script averages over energy, so counts and shares are approximate.", "A shell's centre is the mean energy of the middle 80% of its filled states, over all its element's atoms, and its marks are the means around their 10% and 90% points. Its count includes its share of the bonds, so a formally empty shell has one too.", "Energies are from the Fermi level, and states are counted down to −12 eV, or −17 for As 4s and As 4p. A shell may have gaps between its marks, so its centre is a mean and needn't be a level. Weight in a distant band can pull a mark far out, and the centre too.", "Densities of states are of both spins, and are converged to about 5%, except beside narrow peaks and in dips. Those at the Fermi level are averaged over about 0.1 eV, so beside a steep edge they take in its tail.", "The rest of the states lies in shells that aren't named, such as most elements' outer s, or in no orbital, as between the atoms. Most metals' empty p shells aren't projected on, so their neighbours' counts and shares take in part of that weight."], "values": {"filled_shells": {"Ni 3d": {"electrons_per_atom": 8.8, "centre_eV": -2.45, "lower_mark_eV": -4.4, "upper_mark_eV": -1.2}, "Pd 4d": {"electrons_per_atom": 9.2, "centre_eV": -3.39, "lower_mark_eV": -5.6, "upper_mark_eV": -1.7}, "As 4s": {"electrons_per_atom": 1.7, "centre_eV": -12.24, "lower_mark_eV": -13.3, "upper_mark_eV": -5.0}, "As 4p": {"electrons_per_atom": 3.5, "centre_eV": -4.98, "lower_mark_eV": -6.8, "upper_mark_eV": -1.2}}, "states_at_the_fermi_level_per_eV_per_atom": 0.65, "mean_states_per_eV_per_atom_in_ranges_from_the_fermi_level": {"−1.5 to 0 eV": 0.48, "−0.3 to 0 eV": 0.55, "0 to 0.3 eV": 0.61, "0 to 1.5 eV": 0.49}, "shares_at_the_fermi_level_percent": {"Pd 4d": 32, "As 4p": 30, "Ni 3d": 22, "As 4s": 6, "the rest": 10}, "states_at_the_fermi_level_per_eV_per_atom_of_its_element": {"Ni 3d": 0.85, "Pd 4d": 0.42, "As 4s": 0.12, "As 4p": 0.59}}, "structure": {"cell": {"a": 5.807, "b": 12.078, "c": 5.24}, "sites": [["Ni", "4a", 0, 0, 0.25], ["Pd", "4b", 0.5, 0, 0.25], ["Pd", "8j", 0.2164, 0.178, 0], ["As", "8j", 0.2252, 0.8772, 0]], "relaxed_in": "r²SCAN", "starting_structure": "a calculated one from the Alexandria database"}, "ground_state": {"method": "r²SCAN", "program": "our DFT code", "energy_above_hull_meV_per_atom": 61, "magnetic_order": "none"}, "notes_on_the_results": {"notes": ["Within 1.5 eV of the Fermi level the density of states, per eV and atom and averaged over about 0.1 eV, is highest (0.96) at the lower end of that range. Within 1.5 eV of the Fermi level it is lowest (0.27) at −0.75 eV."]}, "run_times": {"this_property": ["Our DFT code, r²SCAN single point with density of states (12 atoms, 8×8×8 k-mesh, 14×14×14 k-mesh for the density of states): 67 s on 16 vCPUs (Intel Xeon)."]}}